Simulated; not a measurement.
{"formula": "GaSb", "space_group": "F-43m", "property": "the gap and the moments in a hybrid functional", "method": {"name": "a hybrid functional, starting from the crystal as relaxed in r²SCAN+rVV10", "program": "dft", "settings": {"hybrid": "r2SCAN0"}, "run_in": "r²SCAN0", "as_run": ["The DFT code calculated the crystal as relaxed in r²SCAN+rVV10, with no atom moved, in r²SCAN0, which has 25% exact exchange at every range, with the rest of exchange and correlation from r²SCAN."], "in_general": "Bands and any moments are made self-consistent in the hybrid from the ground state's magnetic order, with atoms held and without spin–orbit coupling. The less a crystal screens, the more exact exchange it needs. In our tests against 125 nonmagnetic solids' measured gaps, HSE06 was mostly nearer where PBE0 gave under 5 eV, which averaged 0.5 too wide. PBE0 was nearer above. Beyond 6.5 eV both fell short. The DFT code gives the levels and the moments, and our own scripts find the band edges among them."}, "notes": ["The DFT code calculated the crystal as relaxed in r²SCAN+rVV10, with no atom moved, in r²SCAN0, which has 25% exact exchange at every range, with the rest of exchange and correlation from r²SCAN."], "structure": {"cell": {"a": 6.104}, "sites": [["Ga", "4a", 0, 0, 0], ["Sb", "4c", 0.25, 0.25, 0.25]], "relaxed_in": "r²SCAN+rVV10", "starting_structure": "a calculated one from the Materials Project"}, "values": {"band_gap_by_r²SCAN0_in_eV": 1.64}, "notes_on_the_results": {"notes": ["Band gap (r²SCAN0): 1.64 eV, direct, at Γ. r²SCAN+rVV10's own gap is 0.51 eV, and direct."]}, "run_times": {"this_calculation": ["r²SCAN0 single point (2 atoms, 7×7×7 k-mesh): 7 s on 16 vCPUs (Intel Xeon).", "r²SCAN0 single point with band energies (2 atoms, 7×7×7 k-mesh, bands at 3 k-points): 39 s on 16 vCPUs (Intel Xeon).", "Together these used 12 vCPU-minutes."]}}